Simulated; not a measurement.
{"formula": "NbZn7", "space_group": "Fm-3m", "property": "optical response and colour of a metal", "method": {"name": "r²SCAN", "program": "dft", "known_error": "In our tests on 21 metals, its reflectance near 633 nm missed the measured one by 4 percentage points in the median, but by 19 to 28 in copper, TiN and AuAl₂, and in an earlier test by 38 in VN."}, "notes": ["The spectrum is that of independent particles, without local fields or spin–orbit coupling. The free electrons' damping isn't calculated, but taken as 0.1 eV. The transitions between bands are smeared by 0.1 eV, and their lifetimes, which would smooth peaks and dips, are left out.", "A reflectance is a flat surface's at normal incidence, and the colour is that of its mirror reflection in daylight. They and ε are means over polarisations. The film is free-standing and has that mean ε, and the sunlight is AM1.5G. The sphere is far smaller than the wavelength, and a value for a range is a mean over photon energy. The dip is the lowest clear local minimum from 390 to 750 nm, and its place is only rough.", "The lowest plasmon is taken as the first energy at which ε₁ rises through zero with an ε₂ under 2, or under 5 if that zero is sharp. The strongest peak of energy loss can lie far higher. Over 8 eV ε₁ often grazes zero, so the plasmon can be many eV wide, and another zero could have counted. Its energy hasn't been tested against measurement."], "structure": {"cell": {"a": 7.808}, "sites": [["Nb", "4a", 0, 0, 0], ["Zn", "4b", 0.5, 0.5, 0.5], ["Zn", "24d", 0, 0.25, 0.25]], "relaxed_in": "r²SCAN", "starting_structure": "a calculated one from the Alexandria database"}, "values": {"unscreened_plasma_energy_of_free_electrons_eV": 5.1, "lowest_plasmon_eV": 13.5, "interband_onset_eV": null, "reflectance_percent": {"450 nm": 51, "550 nm": 44, "633 nm": 44, "650 nm": 45}, "permittivity_at_633_nm": {"ε1": 5.3, "ε2": 15}, "dip_in_reflectance": {"wavelength_nm": 570, "reflectance_percent": 44}, "interband_ε2": {"0.5 eV": 49, "0.75 eV": 35, "1 eV": 28, "1.25 eV": 23, "1.5 eV": 19, "2 eV": 15, "3 eV": 30, "5 eV": 6.8}, "colour_CIELAB": {"L*": 73, "a*": 1, "b*": -7, "C*": 7}, "sunlight_absorbed_by_an_opaque_piece_percent": 43, "daylight_through_a_10_nm_film_percent": 27, "absorption_of_a_small_sphere_in_water_um2_per_um3": {"400 to 700 nm": 9.7, "700 to 1350 nm": 6.6}, "mean_interband_ε2_from_800_to_2500_nm": 29}, "ground_state": {"method": "r²SCAN", "program": "dft", "energy_above_hull_meV_per_atom": 63, "magnetic_order": "none"}, "notes_on_the_results": {"notes": ["The mean ε₁ first rises through zero at 1.69 eV, but with an ε₂ of 16 that is too damped to count as a plasmon. The lowest zero that is sharp, or has little loss, is the plasmon at 13.50 eV.", "Up to 8 eV, the mean ε₂ of the transitions between bands has a local peak of 32 at 3.0 eV. It is already over 1 at 0.3 eV, the lowest energy that is looked at, so no onset is given. A clear window, in which it stays under 1 just above the plasmon, is looked for only where the plasmon lies under 5 eV.", "Between 0.5 and 5 eV, a small sphere of it in water absorbs with its most prominent peak at 1.80 eV, where its cross-section for each volume is 11 μm² per μm³ and ε is 2.2 + 15i. By 5 eV that cross-section has risen further, to 42. The sphere's plasmon needs ε₁ near −3.5 and a small ε₂."]}, "run_times": {"this_property": ["r²SCAN single point with independent-particle optics (8 atoms, 8×8×8 k-mesh, 92 bands, k·p interpolation between the k-points): 41 s on 4 vCPUs (AMD EPYC)."]}}